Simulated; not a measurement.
{"formula": "Mg8Au3Bi2", "space_group": "Cmmm", "property": "relaxed structure and formation energy", "method": {"name": "r²SCAN", "program": "dft", "known_error": "On alloys and other crystals with few anions or none in our tests, it missed measured formation enthalpies by 0.05 eV per atom and volumes by 1.5% on average. Its competing phases and elements may have used any of our builds. Put on one zero, their energies agreed within 0.13 meV per atom in nine of ten, but about one magnetic run in fifty ended in another state."}, "notes": ["A learned potential took the relaxation's first steps, and DFT finished it. No distortion of lower symmetry was looked for, except any that an order of spins or orbitals brings, so the crystal may be unstable against one.", "The values with spin–orbit coupling rest on a further run, with no atom moved. All the others leave it out.", "The hull is built from a list of measured and predicted phases of these elements, in the same method. Most of those were relaxed by a learned potential and then loosely by DFT, which in a few left the potential's cell as it was.", "In our tests the cohesive energies of 22 transition metals missed by 0.4 eV per atom on average, and a compound carries its elements' errors in proportion.", "Without spin–orbit coupling, which lowers free atoms of Tl, Pb, Bi and Po, the cohesive energy is too high.", "The states at the Fermi level are averaged over about 0.1 eV.", "A label such as Mg1 counts that element's sites, in the structure's order.", "The formation energy is relative to hcp Mg, fcc Au and rhombohedral Bi.", "Our list of phases has no other structure of this formula, so none was compared."], "structure": {"cell": {"a": 9.055, "b": 14.638, "c": 4.511}, "sites": [["Mg", "4i", 0, 0.1055, 0], ["Mg", "4i", 0, 0.3805, 0], ["Mg", "8q", 0.2512, 0.1131, 0.5], ["Au", "2c", 0.5, 0, 0.5], ["Au", "4g", 0.2556, 0, 0], ["Bi", "4j", 0, 0.2413, 0.5]], "relaxed_in": "r²SCAN", "before_relaxation": {"source": "a calculated one from the Alexandria database", "space_group": "Cmmm", "cell": {"a": 9.169, "b": 14.756, "c": 4.572}, "sites": [["Mg", "4i", 0, 0.1053, 0], ["Mg", "4i", 0, 0.3825, 0], ["Mg", "8q", 0.25, 0.1123, 0.5], ["Au", "2c", 0.5, 0, 0.5], ["Au", "4g", 0.2533, 0, 0], ["Bi", "4j", 0, 0.242, 0.5]]}}, "values": {"formation_energy_eV_per_atom": -0.419, "energy_above_hull_meV_per_atom": 39, "cohesive_energy_eV_per_atom": 2.61, "band_gap_eV": 0.0, "states_at_fermi_level_per_eV_per_atom": 0.22, "unenhanced_sommerfeld_coefficient_mJ_per_K2_per_mol_of_atoms": 0.51, "density_g_per_cm3": 6.68, "volume_Å3_per_atom": 23.0, "magnetic_order": "none", "formation_energy_with_spin_orbit_eV_per_atom": -0.422, "band_gap_with_spin_orbit_eV": 0.0, "states_at_fermi_level_with_spin_orbit_per_eV_per_atom": 0.2, "dimensions_of_bonding": 3, "is_polar": false, "nearest_neighbours_Å": {"Mg–Au": 2.78, "Mg–Bi": 2.95}, "neighbours": {"Mg1": "2 Au at 2.78 Å, 2 Bi at 3.01 Å and 5 Mg (1 at 3.09 and 4 at 3.21 Å)", "Mg2": "4 Au (2 at 2.82 and 2 at 2.85 Å), 2 Bi at 3.04 Å and 4 Mg at 3.19 Å", "Mg3": "3 Au at 2.80 Å, 2 Bi at 2.95 and 3.10 Å and 5 Mg (2 at 3.19, 2 at 3.21 and 1 at 3.31 Å)", "Au1": "8 Mg (4 at 2.80 and 4 at 2.85 Å) and 4 Au at 3.16 Å [distorted cuboctahedron]", "Au2": "8 Mg (2 at 2.78, 4 at 2.80 and 2 at 2.82 Å) and 2 Au at 3.16 Å", "Bi": "8 Mg at 2.95 to 3.10 Å [distorted cube]"}, "shortest_distances_of_other_pairs_Å": {"Au–Bi": 3.79}, "lowest_mixture_of_other_formulas": [{"formula": "Mg5Au3", "space_group": "I4/mcm", "share_of_atoms": 0.615, "formation_energy_eV_per_atom": -0.542, "structure_is_from": "Alexandria"}, {"formula": "Mg3Bi2", "space_group": "Ia-3", "share_of_atoms": 0.385, "formation_energy_eV_per_atom": -0.324, "structure_is_from": "the Materials Project"}], "energy_above_that_mixture_meV_per_atom": 39}, "notes_on_the_results": {"notes": ["No moments survive from a start with parallel spins."]}, "run_times": {"relaxation_and_ground_state": ["The learned potential PET-MAD, first guess at the structure, which DFT may not use (13 atoms): 14 s on 4 vCPUs (AMD EPYC).", "r²SCAN single point, 3 runs (13 atoms): from 11 s (120 k-points, light settings) to 27 s (120 k-points, spin-polarised, light settings) on 4 vCPUs (AMD EPYC), summing to 53 s.", "r²SCAN single point (13 atoms, 288 k-points): 12 s on 16 vCPUs (AMD EPYC).", "r²SCAN relaxation, 2 runs (13 atoms): 16 s (120 k-points, 5 steps) and 16 s (288 k-points, 4 steps) on 16 vCPUs (AMD EPYC).", "r²SCAN single point with band energies (13 atoms, 144 k-points, bands at 139 k-points): 12 s on 16 vCPUs (AMD EPYC).", "r²SCAN single point with density of states (13 atoms, 64 k-points, 512-point k-mesh for the density of states): 14 s on 16 vCPUs (AMD EPYC).", "r²SCAN+SOC single point with density of states (13 atoms, 64 k-points, 512-point k-mesh for the density of states): 33 s on 16 vCPUs (AMD EPYC).", "Together these used 32 vCPU-minutes."]}}